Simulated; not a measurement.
{"formula": "Na4Ce3NpS8", "space_group": "R-3m", "property": "electric field gradients and quadrupole couplings", "method": {"name": "r²SCAN", "program": "dft", "known_error": "In our tests on 74 crystals, none a known magnet or with a U, 83 quadrupole couplings lay typically 10% from the measured ones, but small ones can be far off, and in four salts with nearly degenerate d orbitals Fe's Mössbauer splittings were mostly 1.6 to 3 times too large."}, "notes": ["The gradients are for atoms at rest. Vzz is the tensor's principal value of largest size. A coupling is the size of eQVzz/h, for the isotope's tabulated quadrupole moment Q (Stone, IAEA, INDC(NDS)-0833, 2021). A site's number counts its element's sites in the structure's order.", "Spin–orbit coupling is left out, which can move the gradients at and beside Ce and Np. In our tests it moved some heavy elements' by next to nothing, and Bi's in Bi₂Se₃ by over half.", "The gradients are those of the magnetic state, whose order, uneven filling of the orbitals or slight distortion can give a site a gradient or an asymmetry that the structure's symmetry forbids. Where it makes a site's atoms differ, the largest is given. An NQR line leaves out the hyperfine field of that order, which would split it.", "The remaining notes are on the crystal's structure and ground state.", "r²SCAN leaves the 4f electron of trivalent Ce at the Fermi level, which can make an insulator a metal. A partly filled 4f shell has several states in r²SCAN, and a calculation can end in one that is up to 0.1 eV per atom above the lowest.", "A partly filled 5f shell has several states in r²SCAN, and a calculation can end in one that is up to 0.1 eV per atom above the lowest, with another gap and another ranking of the magnetic orders.", "The ground state's moments on neptunium are the spins alone, without the orbital moments that spin–orbit coupling brings. The real moments on neptunium, and their order, may be quite different, or they may vanish.", "r²SCAN puts the filled 5f levels of neptunium too high and the empty ones too low, so the real gap may be much wider than r²SCAN's.", "The ground state's two gaps alone don't show whether spin–orbit coupling has inverted the bands.", "With spin–orbit coupling a gap in r²SCAN is usually too narrow, unless the bands are inverted, so it needn't be nearer the real one than the gap without.", "r²SCAN can choose the wrong magnetic order, or give one to a crystal that really has none."], "caution": "Some of these results are doubtful; see the notes after them.", "structure": {"cell": {"a": 8.308, "c": 19.836}, "sites": [["Na", "3a", 0, 0, 0], ["Na", "9e", 0.5, 0, 0], ["Ce", "9d", 0.5, 0, 0.5], ["Np", "3b", 0, 0, 0.5], ["S", "6c", 0, 0, 0.2453], ["S", "18h", 0.165, 0.835, 0.5778]], "relaxed_in": "r²SCAN", "starting_structure": "a calculated one from the Alexandria database"}, "values": {"sites": {"Na1": {"Vzz_1e21_V_per_m2": -0.031, "asymmetry": 0.0, "Vzz_axis": "along c", "isotope": "23Na", "quadrupole_coupling_size_MHz": 0.078, "highest_NQR_line_MHz": 0.039}, "Na2": {"Vzz_1e21_V_per_m2": 0.031, "asymmetry": 0.87, "Vzz_axis": "at right angles to c", "isotope": "23Na", "quadrupole_coupling_size_MHz": 0.079, "highest_NQR_line_MHz": 0.044}, "Ce": {"Vzz_1e21_V_per_m2": null}, "Np": {"Vzz_1e21_V_per_m2": null}, "S1": {"Vzz_1e21_V_per_m2": 0.2, "asymmetry": 0.0, "isotope": "33S", "quadrupole_coupling_size_MHz": 0.341, "highest_NQR_line_MHz": 0.17}, "S2": {"Vzz_1e21_V_per_m2": 0.49, "asymmetry": 0.56, "isotope": "33S", "quadrupole_coupling_size_MHz": 0.83, "highest_NQR_line_MHz": 0.436}}}, "ground_state": {"method": "r²SCAN", "program": "dft", "energy_above_hull_meV_per_atom": 0, "magnetic_order": "ferromagnetic", "kind_of_order_is_decided_in_this_method": false}, "notes_on_the_results": {"notes": ["In 10²¹ V/m², Vzz comes out as +4.18 (asymmetry 0.23) at Ce and +14.6 (asymmetry 0.00) at Np. That isn't given as a value, since the f shell may be partly filled, and this calculation can't be relied on for which of its orbitals are filled.", "Where the asymmetry is near 1, Vzz's sign and axis say little.", "The remaining notes are on the crystal's structure and ground state.", "The magnetic order is undecided, since the lowest states are too close to rank with confidence.", "The gap depends on the order: in r²SCAN and on the same k-points, another state, with opposed spins and no net moment, has a gap that is 0.11 eV wider."]}, "run_times": {"this_property": ["r²SCAN single point with electric field gradients (16 atoms, 98 k-points, spin-polarised): 33 s on 16 vCPUs (AMD EPYC)."]}}